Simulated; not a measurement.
{"formula": "BaIrF6", "space_group": "R-3", "property": "surface energy and band edges", "of": {"face": "(1 4 -5 0)", "termination": "F (out of BaIrF2), with half a plane of F at 0.16 Å, half a plane of F at 1.23 Å, BaIrF (out of BaIrF2) at 1.40 Å and 2 F at 1.57 Å beneath it as cut"}, "method": {"name": "r²SCAN on a slab, with HSE06 for the band edges that are marked so", "program": "dft", "known_error": "Magnets with a gap are untested, and on ten faces of other crystals ionisation energies were on average 0.8 eV too low in r²SCAN and 0.4 eV off in HSE06, and up to 1.7 and 1.1 too low."}, "notes": ["The slab was started in the crystal's magnetic order, and no other was tried at the face.", "The band edges are the crystal's own, and leave out the face's states in the gap.", "The moments are sizes, for each element's outermost atoms, however deep those lie. Each is within a sphere whose radius is about 0.4 of its atom's shortest bond, so a change in that bond at the face changes the value by that alone.", "The cut isn't flat, but goes round some atoms.", "The cut breaks 14.8 Ba–F (2.76 to 2.83 Å) bonds per nm², for the two new faces together.", "The slab's atoms weren't shaken in DFT, so any distortion that orders the orbitals at the face may have been missed. In our tests with a U on six faces whose ions have a choice of orbitals, shaking lowered two surface energies, by 12 and 23%.", "The slab is bare and stoichiometric. A learned potential (PET-OMat) chose its cut and starting positions, from which r²SCAN relaxed it, with its middle held. A reconstruction may have been missed.", "The remaining notes are on the crystal's structure and ground state.", "With spin–orbit coupling a gap in r²SCAN is usually too narrow, so it needn't be nearer the real one than the gap without.", "The magnetic orders were compared without spin–orbit coupling, which is strong on Ir, and can change which is lowest.", "r²SCAN can choose the wrong magnetic order, or give one to a crystal that really has none."], "caution": "Some of these results are doubtful; see the notes after them.", "values": {"surface_energy_J_per_m2": 0.32, "ionisation_energy_eV": 6.81, "electron_affinity_eV": 6.23, "ionisation_energy_hse06_eV": 8.41, "electron_affinity_hse06_eV": 6.25, "gap_at_face_eV": 0.32, "filled_surface_states_above_valence_top_eV": 0.26, "tensile_surface_stress_averaged_over_directions_N_per_m": 0.4, "outer_atoms_move_out_from_slab_middle_A": {"F": -0.04}, "moment_within_spheres_of_topmost_atoms_μB": {"Ir": 0.54}, "their_moment_within_spheres_in_the_crystal_μB": {"Ir": 0.51}}, "structure": {"cell": {"a": 7.387, "c": 7.267}, "sites": [["Ba", "3a", 0, 0, 0], ["Ir", "3b", 0, 0, 0.5], ["F", "18f", 0.068, 0.2318, 0.6664]], "relaxed_in": "r²SCAN", "starting_structure": "a measured one from the Crystallography Open Database", "slab": {"atoms": 96, "thickness_A": 16.9, "surface_cell": {"a": 7.27, "b": 11.36, "gamma": 79.7}}}, "ground_state": {"method": "r²SCAN", "program": "dft", "energy_above_hull_meV_per_atom": 0, "magnetic_order": "ferromagnetic", "kind_of_order_is_decided_in_this_method": false}, "notes_on_the_results": {"notes": ["HSE06 changes the step in potential across the face by 0.5 eV, far more than usual, so its band edges are less sure.", "The values leave out spin–orbit coupling, which takes the crystal's gap from 0.58 to 0.46 eV, and can move both band edges.", "The remaining notes are on the crystal's structure and ground state.", "Learned potentials relaxed some other structures of this formula and put them higher, and DFT didn't calculate them, so one may still be lower.", "The magnetic order is undecided, since the lowest states are too close to rank with confidence.", "A distortion to a lower symmetry strains the crystal by up to 2.4% and shifts atoms by up to 0.02 Å, which is averaged out in the structure that is given.", "Without a U, the gap in r²SCAN of a compound with moments on an open d shell can be several times too narrow."]}, "run_times": {"this_property": ["The learned potential PET-OMat, first guess at the structure, which DFT may not use (8 atoms): 8 s on 4 vCPUs (Intel Xeon).", "The learned potential PET-OMat, screening and relaxations of candidate slabs, 3 runs (at most 96 atoms): from 87 s (1 face) to 7.6 min (14 faces) on 16 vCPUs, summing to 11 min.", "r²SCAN relaxation in a fixed cell, 8 runs (spin-polarised, cell with vacuum): from 57 s (24 atoms, 20 k-points, 7 steps) to 8.4 min (96 atoms, 20 k-points, 5 steps) on 16 vCPUs, summing to 29 min.", "r²SCAN single point, 12 runs (spin-polarised): from 15 s (8 atoms, 300 k-points) to 11 min (96 atoms, 40 k-points, cell with vacuum) on 16 vCPUs (AMD EPYC), summing to 34 min.", "r²SCAN single point with band energies, 3 runs (spin-polarised, cell with vacuum): from 2.3 min (40 atoms, 30 k-points, bands at 29 k-points) to 14 min (96 atoms, 40 k-points, bands at 17 k-points) on 16 vCPUs (AMD EPYC), summing to 26 min.", "r²SCAN single point with band energies, 2 runs (8 atoms, bands at 1 k-point, spin-polarised): 13 s (75 k-points) and 26 s (168 k-points) on 4 vCPUs (AMD EPYC).", "HSE06 single point with band energies (8 atoms, 75 k-points, bands at 7 k-points, spin-polarised): 66 s on 16 vCPUs (AMD EPYC).", "HSE06 single point, 2 runs (spin-polarised, cell with vacuum): 21 min (24 atoms, 12 k-points) and 2.0 h (40 atoms, 9 k-points) on 16 vCPUs (AMD EPYC).", "HSE06 single point (64 atoms, 6 k-points, spin-polarised, cell with vacuum): 2.8 h on 32 vCPUs (AMD EPYC).", "HSE06 single point, with its SCF unconverged (40 atoms, 9 k-points, spin-polarised, cell with vacuum): 3.6 min on 16 vCPUs (AMD EPYC).", "Together these used 156 vCPU-hours.", "These runs were for 3 cuts of its faces together."]}}